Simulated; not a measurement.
{"reaction": "Lu(OiPr)3 → Lu(OH)(OiPr)2 + propene", "what": "Loss of an alkene from OiPr in triisopropoxolutetium, in the gas", "ligands": {"OiPr": "isopropoxo", "OH": "hydroxo"}, "about": "Each species is calculated as one uncharged molecule in vacuum, in its lowest form found, whatever its form in a real solid, liquid or vapour. Molecules are chosen to fill series, and some have never been made.", "series": ["Loss of an alkene from OiPr in M(OiPr)3, in the gas", "Loss of an alkene from X in LuX3, in the gas"], "method": {"program": "The DFT code, in Gaussian basis sets, with all electrons and scalar relativity (X2C).", "structures": "Shapes, conformers and spins were searched with the learned potential OrbMol-v2. The lowest few of each spin were then relaxed in PBE0-D3(BJ), which also gave the harmonic vibrations. That used x2c-TZVPPall on C and H, and the energies' basis on other atoms.", "energies": "Single points on those structures, each with a search for lower electronic states, in x2c-TZVPPall (quadruple zeta from K on) with added diffuse functions, and with no counterpoise correction. Open shells are unrestricted, and so is a singlet where that lowers it. Each species has the spin that is lowest in ωB97M-V, which is the main method. ωB97M(2) is a double hybrid.", "CCSD(T)": "On restricted Hartree–Fock orbitals, in x2c-TZVPPall, plus MP2's change on going to x2c-QZVPPall with added diffuse functions. Hf to Hg instead have cc-pwCVTZ-PP and cc-pwCVQZ-PP, with core potentials. The valence is correlated, with any shells just under it, and the rest is frozen. It isn't extrapolated to a complete basis.", "thermal_terms": "An ideal gas at 1 bar, of rigid rotors with PBE0-D3(BJ)'s unscaled harmonic vibrations. The entropy of modes under about 100 cm⁻¹ is damped by Grimme's formula. Only one conformer counts, so entropies and free energies of floppy molecules are rough. All the methods share these terms, and the spin–orbit shift.", "charges_and_bond_orders": "Intrinsic charges and spin populations come from the DFT code's own form of intrinsic atomic orbitals, and bond orders are Wiberg–Mayer indices in similar orbitals.", "spin_orbit_coupling": "Its shift is that of self-consistent two-component PBE0, in a triple-zeta basis with spin–orbit core potentials on heavy atoms. A light degenerate radical has its first-order lowering instead, and a free F, Cl or Br atom has its hydride's shift plus that lowering (an atom's from the DFT code's built-in PBE atom)."}, "check_against_measurements": "This kind of step is unchecked, as the check had no such case. On 16 measured enthalpies of reductive elimination (of H2, CH4, SiH4 or a halogen, mostly from groups 13 and 14), ωB97M-V is off by a mean of 11 kJ/mol (3.7%), and passes the marks that were set beforehand.", "check_of_the_search": "Of 139 random reactions that were searched again, with 2.5 times the effort and other random starts, 0 of 263 species and 2 of 32 saddles came out over 4 kJ/mol lower. The largest fall in a barrier was 41 kJ/mol (13%). The reaction enthalpies moved by a mean of 0.1 kJ/mol (0.04%). That leaves out 1 whose repeat hadn't ended.", "products_less_reactants": {"enthalpy_at_298_K_kJ_per_mol": {"ωB97M-V": 61.9, "PBE0-D3(BJ)": 72.7, "r²SCAN-D4": 67.8, "ωB97M(2)": 65.7, "CCSD(T)": 61.7}, "agreement": "The 5 values agree on its sign. They span 11 kJ/mol, or 18% of ωB97M-V's.", "its_parts_kJ_per_mol": {"ωB97M-V electronic energy": 73.3, "spin–orbit shift": 0.0, "PBE0-D3(BJ) zero-point energy": -14.1, "heating to 298 K": 2.6}, "PBE0-D3(BJ)_entropy_at_298_K_J_per_mol_K": 180, "ωB97M-V_Gibbs_energy_at_1_bar_kJ_per_mol": {"298 K": 8, "500 K": -31, "700 K": -70}, "D3(BJ)_dispersion's_part_of_PBE0's_value_kJ_per_mol": 9.4}, "barrier": {"path": "One step, in the reactant's spin, in which a hydrogen moves from the alkyl group's second carbon to the ligand's donor atom, whose bond to that group breaks. No other mechanism was searched, and one may be faster.", "search": "It's the lowest found in 48 tries with the learned potential OrbMol-v2, refined in PBE0-D3(BJ). It was followed downhill to both sides in PBE0-D3(BJ) too.", "check_against_measurements": "This kind of step is unchecked, as the check had no such case. A check on 9 measured activation energies (of β-hydride elimination from alkyls of B, Al and Ga, and of the decay of SiH4, Si2H6 and GeH4) missed its marks, as only 5 gave a saddle in PBE0. With ωB97M-V added for such saddles, 9 of the same cases give one, and ωB97M-V is off by a mean of 10 kJ/mol (6.3%), and most on Si2H6, whose saddle lies under its products. Its changes between like molecules are 83% off, and too few are clear for a verdict.", "from_the_separate_reactants_to_the_saddle_without_tunnelling": {"enthalpy_at_298_K_kJ_per_mol": {"ωB97M-V": 274.2, "PBE0-D3(BJ)": 268.7, "r²SCAN-D4": 258.0, "ωB97M(2)": 275.6, "CCSD(T)": 277.8}, "agreement": "The 5 values agree on its sign. They span 20 kJ/mol, or 7% of ωB97M-V's.", "its_parts_kJ_per_mol": {"ωB97M-V electronic energy": 294.9, "spin–orbit shift": -0.2, "PBE0-D3(BJ) zero-point energy": -20.8, "heating to 298 K": 0.3}, "PBE0-D3(BJ)_entropy_at_298_K_J_per_mol_K": -14, "ωB97M-V_Gibbs_energy_at_1_bar_kJ_per_mol": {"298 K": 278, "500 K": 281, "700 K": 284}, "D3(BJ)_dispersion's_part_of_PBE0's_value_kJ_per_mol": -3.7}, "saddle_in_PBE0-D3(BJ)": {"imaginary_wavenumber_cm⁻¹": 1768, "breaking": [{"bond": "C–H", "length_Å": 1.5, "order": 0.35}, {"bond": "O–C", "length_Å": 1.75, "order": 0.55}], "forming": [{"bond": "O–H", "length_Å": 1.167, "order": 0.44}], "moving_hydrogen's_intrinsic_charge_e": 0.34, "centre's_intrinsic_charge_e": 1.36, "atoms_Å": "Lu 0.000 0.000 0.000; C -4.016 0.258 1.221; C -2.803 1.136 1.469; C -3.008 2.541 0.929; O -1.672 0.558 0.898; H -4.211 0.181 0.148; H -3.846 -0.746 1.613; H -4.907 0.670 1.701; H -2.648 1.204 2.556; H -2.124 3.154 1.113; H -3.867 3.025 1.399; H -3.181 2.506 -0.150; C 3.648 -0.478 1.189; C 2.900 -1.772 1.233; C 2.686 -2.442 2.480; O 1.226 -1.322 0.989; H 4.719 -0.692 1.246; H 3.387 0.140 2.051; H 3.462 0.087 0.275; H 3.019 -2.386 0.343; H 1.377 -1.891 1.997; H 3.098 -1.973 3.368; H 2.700 -3.526 2.478; C 0.710 3.540 -1.683; C 1.410 2.245 -2.056; C 2.915 2.352 -1.886; O 0.914 1.190 -1.292; H -0.370 3.441 -1.805; H 0.916 3.790 -0.639; H 1.053 4.369 -2.306; H 1.199 2.034 -3.115; H 3.328 3.143 -2.515; H 3.160 2.578 -0.845; H 3.397 1.411 -2.155"}}, "rates": {"method": "Transition-state theory for this one path, with no tunnelling or recrossing. It's capped where the step or its reverse would outrun the collisions of hard spheres 5 Å across. It's the forward rate alone, in the high-pressure limit, so a small molecule at a reactor's pressure can be far slower, and a surface far faster. The rates aren't checked against measurements, and an error of 10 kJ/mol changes one 8-fold at 300 °C. The methods share their entropies, whose error can be tenfold too, and isn't in the spread.", "200 °C": {"log10_of_the_rate_per_s": {"ωB97M-V": -18.0, "PBE0-D3(BJ)": -17.4, "r²SCAN-D4": -16.2, "ωB97M(2)": -18.2, "CCSD(T)": -18.4}, "spread_across_methods_in_powers_of_ten": 2.2, "in_ωB97M-V": {"set_by": "the saddle", "ΔH_kJ_per_mol": 275, "log10_of_the_prefactor_of_exp(−ΔH/RT)_per_s": 12.3}}, "300 °C": {"log10_of_the_rate_per_s": {"ωB97M-V": -12.6, "PBE0-D3(BJ)": -12.2, "r²SCAN-D4": -11.2, "ωB97M(2)": -12.8, "CCSD(T)": -13.0}, "spread_across_methods_in_powers_of_ten": 1.8, "in_ωB97M-V": {"set_by": "the saddle", "ΔH_kJ_per_mol": 275, "log10_of_the_prefactor_of_exp(−ΔH/RT)_per_s": 12.5}}, "400 °C": {"log10_of_the_rate_per_s": {"ωB97M-V": -8.9, "PBE0-D3(BJ)": -8.4, "r²SCAN-D4": -7.6, "ωB97M(2)": -9.0, "CCSD(T)": -9.1}, "spread_across_methods_in_powers_of_ten": 1.5, "in_ωB97M-V": {"set_by": "the saddle", "ΔH_kJ_per_mol": 276, "log10_of_the_prefactor_of_exp(−ΔH/RT)_per_s": 12.5}}}, "species": [{"species": "Lu(OiPr)3", "name": "triisopropoxolutetium", "formula": "C9H21LuO3", "spin": "singlet", "starts_relaxed": {"by the learned potential": 48, "by DFT, until clearly higher": 2}, "in_PBE0-D3(BJ)": {"bonds_to_the_centre": [{"ligand": "OiPr", "count": 3, "distances_Å": {"Lu–O": 1.991}, "bond_order": 0.92, "relaxed_force_constant_N_per_m": 317, "ligand's_intrinsic_charge_e": -0.45}], "angles_degrees": {"O–Lu–O": [120]}, "centre's_charge_e": {"intrinsic": 1.35, "Bader": 2.22}, "dipole_moment_D": 0.37, "highest_filled_level_eV": -7.02, "orbital_gap_eV": 5.51, "zero_point_energy_kJ_per_mol": 766.5, "entropy_at_298_K_J_per_mol_K": 637, "strongest_harmonic_infrared_bands_[cm⁻¹,km/mol]": [[1043, 343], [1213, 1125], [2968, 187], [3039, 126], [3123, 279]], "atoms_Å": "Lu 0.000 0.000 0.000; C -4.110 -0.499 0.410; C -3.149 0.416 1.150; C -3.522 1.877 0.969; O -1.847 0.190 0.718; H -4.089 -0.276 -0.661; H -3.824 -1.543 0.549; H -5.134 -0.371 0.766; H -3.211 0.176 2.222; H -2.824 2.519 1.510; H -4.530 2.079 1.338; H -3.481 2.145 -0.090; C 3.310 -2.436 0.246; C 2.154 -2.298 1.221; C 2.634 -1.860 2.594; O 1.212 -1.399 0.733; H 4.041 -3.169 0.596; H 3.815 -1.474 0.126; H 2.947 -2.755 -0.733; H 1.676 -3.284 1.329; H 3.134 -0.890 2.523; H 3.340 -2.578 3.016; H 1.790 -1.763 3.279; C 0.433 3.599 -1.982; C 1.192 2.296 -2.170; C 2.682 2.478 -1.939; O 0.688 1.317 -1.321; H -0.635 3.444 -2.145; H 0.573 3.969 -0.963; H 0.782 4.366 -2.677; H 1.046 1.964 -3.210; H 3.105 3.208 -2.633; H 2.863 2.828 -0.920; H 3.206 1.530 -2.072"}}, {"species": "Lu(OH)(OiPr)2", "name": "hydroxodiisopropoxolutetium", "formula": "C6H15LuO3", "spin": "singlet", "starts_relaxed": {"by the learned potential": 44, "by DFT, until clearly higher": 3}, "in_PBE0-D3(BJ)": {"bonds_to_the_centre": [{"ligand": "OH", "count": 1, "distances_Å": {"Lu–O": 1.993}, "bond_order": 0.94, "relaxed_force_constant_N_per_m": 323, "ligand's_intrinsic_charge_e": -0.47}, {"ligand": "OiPr", "count": 2, "distances_Å": {"Lu–O": 1.988}, "bond_order": 0.92, "relaxed_force_constant_N_per_m": 319, "ligand's_intrinsic_charge_e": -0.45}], "angles_degrees": {"O–Lu–O": [119, 120]}, "centre's_charge_e": {"intrinsic": 1.37, "Bader": 2.23}, "dipole_moment_D": 0.19, "highest_filled_level_eV": -7.14, "orbital_gap_eV": 5.64, "zero_point_energy_kJ_per_mol": 543.1, "entropy_at_298_K_J_per_mol_K": 553, "strongest_harmonic_infrared_bands_[cm⁻¹,km/mol]": [[604, 182], [1045, 192], [1212, 495], [1239, 204], [3124, 179]], "atoms_Å": "Lu 0.000 0.000 0.000; O -1.373 -0.531 -1.344; H -2.027 -0.785 -1.983; C 0.460 1.969 3.585; C -0.776 1.858 2.710; C -1.285 3.225 2.288; O -0.510 1.078 1.590; H 0.255 2.542 4.492; H 1.264 2.467 3.036; H 0.811 0.977 3.877; H -1.569 1.368 3.297; H -2.170 3.124 1.657; H -0.514 3.752 1.718; H -1.547 3.836 3.155; C 3.711 -1.452 1.046; C 3.244 -0.888 -0.285; C 4.063 0.325 -0.692; O 1.896 -0.556 -0.221; H 4.760 -1.752 1.004; H 3.116 -2.326 1.320; H 3.597 -0.699 1.831; H 3.381 -1.665 -1.053; H 3.715 0.715 -1.650; H 3.963 1.112 0.060; H 5.122 0.074 -0.788"}}, {"species": "propene", "name": "propene", "formula": "C3H6", "smiles": "C=CC", "spin": "singlet"}], "run_times": ["search over shapes, conformers and spins, with the learned potential OrbMol-v2, 3 runs (9 to 34 atoms): 18 to 261 s each on 4 vCPUs (AMD EPYC).", "PBE0-D3(BJ) relaxations and vibrations, in the DFT code, 2 runs (25 to 34 atoms): 408 to 622 s each on 16 vCPUs (AMD EPYC, Intel Xeon).", "single points in four functionals, with PBE0's charges and bond orders, in the DFT code, 3 runs (25 to 34 atoms): 160 to 270 s each on 16 vCPUs (AMD EPYC).", "PBE0-D3(BJ) relaxations and vibrations, in the DFT code (9 atoms): 12 s on 4 vCPUs (AMD EPYC).", "single points in four functionals, with PBE0's charges and bond orders, in the DFT code (9 atoms): 27 s on 4 vCPUs (AMD EPYC).", "PBE0 single points without and with spin–orbit coupling, in the DFT code, 2 runs (34 atoms): 40 s each on 16 vCPUs (AMD EPYC).", "CCSD(T) in a triple-zeta basis, and MP2 in a quadruple-zeta one, in the DFT code, 3 runs (25 to 34 atoms): 44 to 83 s each on one H200.", "PBE0 single points without and with spin–orbit coupling, in the DFT code (25 atoms): 65 s on 8 vCPUs (AMD EPYC).", "PBE0 single points without and with spin–orbit coupling, in the DFT code (9 atoms): 4 s on 4 vCPUs (AMD EPYC).", "CCSD(T) in a triple-zeta basis, and MP2 in a quadruple-zeta one, in the DFT code (9 atoms): 7 s on 8 vCPUs (AMD EPYC).", "search for the saddle point, with the learned potential OrbMol-v2 (34 atoms): 1,087 s on 4 vCPUs (AMD EPYC).", "PBE0-D3(BJ) saddle search and vibrations, in the DFT code (34 atoms): 1,012 s on 16 vCPUs (AMD EPYC)."]}